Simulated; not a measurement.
{"material": "amorphous SiO₂/largely crystalline HfO₂ with an oxide layer of 50% Ce and 50% Mg", "family": "dipole layers between amorphous silica and largely crystalline hafnia", "design": {"dopant": "Ce", "codopant": "Mg", "share": 50}, "added_cations_1e14_per_cm2": {"Ce": 3.63, "Mg": 3.63}, "method": "Learned potentials made this structure. NEP89 quenched the two films, and PET-MAD relaxed them, and then, with every mass set to 25 u, melted the middle of the stack at 5000 K, held it at 3200 K for 4.5 ps, cooled it to 1400 K in 9 ps and then to 100 K, and relaxed it. r²SCAN at 500 eV (PAW, Γ point, dipole correction) then relaxed it for up to 12 steps, towards 0.12 eV/Å. Atoms tagged 0 stayed where the potentials put them, and those tagged 2 moved as one body. The undoped stacks' and crystalline oxides' values were calculated beforehand in the DFT code, with the same PAW files. A threshold shift is the vacuum step of a blank, which is the same stack with a layer of HfO₂, less this stack's.", "check_against_measurements": "This method missed its check: for six elements, differences between mean shifts were 0.32 V off, where 0.25 was allowed and predicting no change gives 0.44. That supports a large change's direction, and not its size. The other quantities are unchecked. No measured shift was compared for Ce.", "limits": "There is no silicon channel, gate metal or fixed charge, and the layer was put at the interface by hand. The potentials have no explicit long-range electrostatics. PET-MAD's energies favour large dipoles more than r²SCAN's do, so it probably exaggerates differences between layers. The slab's free faces can set its gap. The melt's height is fixed by an assumed volume for each oxide, which the added thickness mostly repeats.", "note": "This is one small glass. Its step scatters from glass to glass by 0.6 to 1.2 V, depending on the layer, so only the mean of many is a prediction. A state's shares are as the DFT code divides it among the atoms, and another division would give other shares.", "zero_of_the_shifts": "The blank only adds HfO₂ to HfO₂, which should shift nothing, yet its vacuum step lies 0.26 ± 0.05 V from that of the stack with no layer, for an unknown cause. So the zero of these shifts is unsure by about that much, and those from the blank were mostly more negative than the measured ones.", "threshold_shift_of_all_cells_V": {"mean": -0.422, "standard_error": 0.064, "cells": 125, "mean_from_the_stack_with_no_layer": -0.147}, "r2SCAN": {"vacuum_step_hafnia_less_silica_eV": -1.56, "slab_gap_eV": 1.393, "highest_filled_state_shares": {"O": 0.94, "Si": 0.03, "Hf": 0.0, "Ce": 0.01, "Mg": 0.01}, "lowest_empty_state_shares": {"O": 0.04, "Si": 0.0, "Hf": 0.0, "Ce": 0.96, "Mg": 0.0}, "threshold_shift_V": 0.165, "largest_force_left_eV_per_angstrom": 0.188, "dopants": {"Ce": {"effective_coordination_number": 5.18, "oxygen_bond_angstrom": 2.245, "share_of_its_oxygens_on_Si": 0.56, "share_of_its_oxygens_on_Hf": 0.31}, "Mg": {"effective_coordination_number": 4.07, "oxygen_bond_angstrom": 1.991, "share_of_its_oxygens_on_Si": 0.5, "share_of_its_oxygens_on_Hf": 0.64}}, "Si_O_Si_bridges": 37, "oxygens_on_one_Si": 22, "O_O_bonds": 0}, "structure_from_the_learned_potentials": {"cell_angstrom": [10.5, 10.5, 29.0], "elements": "O O Si O Si O O O O O Si Si O O O O O O O Si O O Si O O O O O Si O O O O Si O Si O Si O O Si O O O Si O O O Si O Si Si Si Si Si O O O O O O O O O Si Si Si Si O Si O Si O O O Hf O O O O O O O Hf Hf O O O O O Hf Hf O O O O O O Hf Hf O O Hf O Hf O O Hf Hf O Hf Hf O O Hf O Hf O O Hf O O O O O O Hf O Hf O O Hf O O O Hf O Hf Hf O O Hf Hf O O Ce O Mg O Mg Mg O Ce O O Ce O O O O O O Mg Ce", "tags": "11101100100001111100010011001010101110101001101101000000001100000111111121221212111222211121221111211111122112211222122221212222112211121122211211111111111111111111", "positions_angstrom": [[0.076, 2.523, 12.435], [10.241, 4.323, 9.519], [2.337, 0.464, 9.62], [2.556, 7.418, 8.851], [9.17, 3.266, 12.116], [4.923, 9.782, 12.338], [2.048, 0.667, 8.024], [3.734, 3.728, 6.091], [1.585, 9.564, 10.043], [0.396, 8.59, 7.807], [4.088, 7.032, 8.501], [5.14, 9.681, 6.972], [4.251, 5.845, 7.414], [3.831, 0.285, 14.951], [7.86, 0.382, 13.847], [9.175, 4.887, 11.866], [0.29, 7.424, 10.236], [6.469, 9.112, 15.25], [7.866, 5.01, 7.702], [4.957, 4.532, 6.775], [5.914, 10.472, 8.174], [8.226, 0.017, 9.467], [1.022, 4.642, 8.665], [4.654, 8.32, 7.711], [6.242, 1.206, 10.629], [6.13, 9.11, 10.271], [7.579, 8.41, 8.002], [7.849, 2.363, 8.441], [0.306, 2.071, 19.056], [9.134, 9.117, 5.93], [8.294, 3.29, 13.487], [1.551, 3.405, 7.753], [6.929, 4.561, 9.991], [1.189, 8.236, 9.155], [0.551, 0.701, 19.889], [7.858, 9.366, 14.367], [6.821, 1.534, 16.267], [7.139, 3.821, 8.521], [2.316, 1.063, 12.771], [9.204, 5.132, 5.559], [1.589, 2.247, 11.931], [6.347, 9.361, 5.896], [3.873, 10.435, 6.299], [2.28, 3.702, 12.025], [5.737, 5.475, 10.683], [7.524, 7.031, 5.815], [4.486, 4.543, 11.088], [1.659, 1.702, 10.391], [2.306, 0.413, 6.441], [3.883, 0.251, 10.062], [7.704, 5.474, 6.153], [7.001, 9.549, 8.997], [0.225, 5.644, 5.946], [2.143, 3.384, 6.211], [7.676, 8.526, 6.377], [5.615, 3.677, 7.992], [6.231, 4.824, 5.747], [2.024, 1.841, 5.707], [2.288, 4.973, 9.657], [8.535, 2.336, 10.958], [0.423, 7.21, 5.49], [0.58, 5.734, 7.54], [1.295, 9.807, 5.775], [1.266, 4.502, 5.382], [0.193, 8.676, 6.215], [2.9, 4.92, 11.166], [9.234, 4.698, 16.33], [7.703, 1.502, 9.901], [6.377, 6.225, 11.964], [5.256, 10.395, 10.879], [1.298, 10.015, 14.612], [2.414, 0.723, 14.396], [9.042, 6.986, 21.784], [0.552, 5.836, 19.973], [7.293, 9.739, 23.557], [5.545, 8.45, 23.177], [3.629, 0.485, 19.964], [2.047, 4.466, 21.594], [8.827, 7.447, 18.085], [3.796, 2.056, 23.616], [9.475, 4.977, 17.946], [2.0, 0.039, 17.702], [2.931, 5.242, 15.228], [9.049, 3.208, 23.182], [0.294, 0.622, 22.083], [5.55, 4.458, 21.597], [0.298, 2.056, 23.611], [5.108, 0.284, 17.848], [6.933, 3.054, 19.002], [4.022, 2.871, 16.72], [9.043, 8.451, 23.176], [8.714, 3.994, 19.546], [3.79, 9.741, 23.551], [7.294, 7.299, 23.604], [3.849, 3.147, 19.352], [6.674, 8.326, 18.829], [3.781, 5.607, 19.98], [9.089, 10.17, 17.852], [7.294, 5.867, 22.077], [8.364, 1.932, 15.01], [7.25, 0.149, 19.891], [0.128, 4.212, 15.734], [5.275, 9.584, 19.465], [1.125, 7.926, 16.799], [2.001, 9.537, 19.46], [3.792, 7.301, 23.603], [3.794, 4.496, 23.549], [2.138, 4.431, 19.496], [0.091, 9.907, 16.266], [0.29, 9.742, 23.548], [3.793, 5.87, 22.077], [5.473, 4.506, 19.467], [5.82, 5.163, 17.589], [7.298, 2.054, 23.618], [3.795, 0.622, 22.089], [0.296, 4.497, 23.545], [0.181, 6.789, 18.252], [5.548, 9.709, 21.599], [2.045, 6.989, 21.779], [5.549, 3.205, 23.184], [2.047, 1.737, 21.795], [9.142, 8.996, 15.271], [5.544, 6.983, 21.787], [7.302, 5.452, 19.991], [2.042, 9.712, 21.593], [9.047, 4.462, 21.594], [2.047, 3.208, 23.18], [5.548, 1.734, 21.802], [3.487, 1.516, 18.09], [1.934, 2.128, 15.049], [9.045, 1.737, 21.798], [7.296, 0.62, 22.09], [0.258, 8.479, 19.442], [7.992, 3.689, 16.156], [9.312, 2.24, 18.485], [2.043, 8.453, 23.173], [8.717, 6.093, 15.667], [2.846, 6.996, 16.074], [0.294, 5.872, 22.072], [7.299, 4.495, 23.552], [9.038, 9.712, 21.597], [8.643, 9.062, 19.343], [2.085, 3.74, 16.108], [0.295, 7.301, 23.599], [5.064, 6.621, 9.716], [1.416, 7.983, 12.602], [4.612, 7.575, 16.659], [7.632, 1.233, 18.195], [2.682, 6.377, 11.867], [9.627, 5.891, 10.297], [5.448, 0.18, 15.881], [9.938, 1.206, 15.829], [8.169, 6.085, 13.507], [10.362, 7.069, 13.204], [3.63, 8.462, 19.302], [6.658, 7.077, 16.895], [1.92, 5.441, 17.698], [6.251, 6.427, 14.64], [3.074, 7.808, 14.228], [1.571, 2.644, 18.1], [0.294, 3.347, 20.06], [7.651, 8.261, 13.178], [6.04, 3.366, 16.696], [5.215, 7.933, 13.467]]}, "structure_after_r2SCAN": {"cell_angstrom": [10.5, 10.5, 29.0], "elements": "O O Si O Si O O O O O Si Si O O O O O O O Si O O Si O O O O O Si O O O O Si O Si O Si O O Si O O O Si O O O Si O Si Si Si Si Si O O O O O O O O O Si Si Si Si O Si O Si O O O Hf O O O O O O O Hf Hf O O O O O Hf Hf O O O O O O Hf Hf O O Hf O Hf O O Hf Hf O Hf Hf O O Hf O Hf O O Hf O O O O O O Hf O Hf O O Hf O O O Hf O Hf Hf O O Hf Hf O O Ce O Mg O Mg Mg O Ce O O Ce O O O O O O Mg Ce", "tags": "11101100100001111100010011001010101110101001101101000000001100000111111121221212111222211121221111211111122112211222122221212222112211121122211211111111111111111111", "positions_angstrom": [[0.011, 2.603, 12.444], [10.256, 4.335, 9.544], [2.305, 0.475, 9.613], [2.556, 7.418, 8.851], [9.085, 3.338, 12.151], [4.777, 9.847, 12.301], [2.048, 0.667, 8.024], [3.734, 3.728, 6.091], [1.577, 9.555, 10.055], [0.396, 8.59, 7.807], [4.088, 7.032, 8.501], [5.14, 9.681, 6.972], [4.251, 5.845, 7.414], [3.798, 0.175, 14.776], [7.61, 0.629, 14.064], [9.106, 4.958, 11.932], [0.264, 7.421, 10.212], [6.36, 9.386, 15.546], [7.866, 5.01, 7.702], [4.957, 4.532, 6.775], [5.914, 10.472, 8.174], [8.216, 0.026, 9.496], [1.022, 4.642, 8.665], [4.654, 8.32, 7.711], [6.216, 1.218, 10.623], [6.107, 9.133, 10.271], [7.579, 8.41, 8.002], [7.849, 2.363, 8.441], [-0.112, 2.354, 19.052], [9.134, 9.117, 5.93], [8.184, 3.338, 13.499], [1.551, 3.405, 7.753], [6.898, 4.564, 9.983], [1.189, 8.236, 9.155], [0.12, 0.984, 19.887], [7.695, 9.601, 14.534], [6.565, 1.853, 16.384], [7.139, 3.821, 8.521], [2.18, 1.062, 12.773], [9.204, 5.132, 5.559], [1.495, 2.259, 11.908], [6.347, 9.361, 5.896], [3.873, 10.435, 6.299], [2.282, 3.659, 11.994], [5.737, 5.506, 10.683], [7.524, 7.031, 5.815], [4.472, 4.635, 11.183], [1.564, 1.678, 10.386], [2.306, 0.413, 6.441], [3.855, 0.29, 10.02], [7.704, 5.474, 6.153], [7.001, 9.549, 8.997], [0.225, 5.644, 5.946], [2.143, 3.384, 6.211], [7.676, 8.526, 6.377], [5.615, 3.677, 7.992], [6.231, 4.824, 5.747], [2.024, 1.841, 5.707], [2.324, 4.946, 9.628], [8.48, 2.388, 10.985], [0.423, 7.21, 5.49], [0.58, 5.734, 7.54], [1.295, 9.807, 5.775], [1.266, 4.502, 5.382], [0.193, 8.676, 6.215], [2.865, 4.908, 11.159], [8.946, 4.953, 16.297], [7.688, 1.516, 9.912], [6.468, 6.256, 11.908], [5.22, 10.413, 10.846], [1.181, 10.208, 14.779], [2.336, 0.788, 14.392], [8.6, 7.3, 21.79], [0.105, 6.116, 19.95], [6.85, 10.053, 23.564], [5.103, 8.764, 23.184], [3.221, 0.757, 19.997], [1.605, 4.78, 21.6], [8.424, 7.713, 18.11], [3.354, 2.37, 23.622], [9.092, 5.243, 17.919], [1.624, 0.322, 17.751], [2.524, 5.404, 15.202], [8.607, 3.521, 23.188], [-0.148, 0.936, 22.089], [5.108, 4.772, 21.603], [-0.144, 2.37, 23.617], [4.708, 0.583, 17.891], [6.512, 3.373, 18.975], [3.729, 3.146, 16.836], [8.601, 8.765, 23.182], [8.316, 4.31, 19.544], [3.348, 10.054, 23.558], [6.852, 7.612, 23.61], [3.417, 3.438, 19.45], [6.261, 8.62, 18.793], [3.343, 5.908, 19.973], [8.696, 10.456, 17.882], [6.852, 6.181, 22.084], [8.159, 2.209, 15.141], [6.825, 0.431, 19.912], [-0.229, 4.232, 15.759], [4.882, 9.861, 19.491], [0.857, 8.179, 16.861], [1.6, 9.798, 19.498], [3.349, 7.614, 23.61], [3.352, 4.809, 23.556], [1.708, 4.725, 19.506], [-0.07, 10.196, 16.333], [-0.152, 10.055, 23.554], [3.351, 6.183, 22.084], [5.041, 4.808, 19.489], [5.379, 5.494, 17.615], [6.856, 2.368, 23.625], [3.353, 0.936, 22.096], [-0.146, 4.811, 23.551], [-0.211, 7.066, 18.222], [5.106, 10.023, 21.605], [1.603, 7.302, 21.786], [5.107, 3.518, 23.19], [1.605, 2.05, 21.802], [9.035, 9.214, 15.31], [5.102, 7.296, 21.794], [6.877, 5.751, 19.985], [1.6, 10.026, 21.6], [8.605, 4.775, 21.6], [1.605, 3.522, 23.186], [5.105, 2.047, 21.808], [3.106, 1.823, 18.197], [1.996, 2.222, 15.067], [8.603, 2.051, 21.804], [6.854, 0.933, 22.097], [-0.137, 8.749, 19.426], [7.605, 4.09, 16.059], [8.897, 2.556, 18.471], [1.601, 8.766, 23.179], [8.666, 6.401, 15.642], [2.478, 7.158, 16.078], [-0.149, 6.185, 22.078], [6.857, 4.809, 23.558], [8.596, 10.026, 21.603], [8.254, 9.359, 19.344], [1.762, 3.874, 16.084], [-0.147, 7.615, 23.606], [5.059, 6.638, 9.72], [1.245, 7.98, 12.408], [4.273, 7.895, 16.336], [7.242, 1.516, 18.268], [2.473, 6.334, 11.851], [9.586, 5.872, 10.334], [5.249, 0.49, 16.012], [9.773, 1.475, 15.888], [7.961, 6.372, 13.471], [10.043, 7.316, 13.02], [3.235, 8.745, 19.297], [6.403, 7.293, 16.925], [1.541, 5.683, 17.666], [6.07, 6.73, 14.752], [2.667, 7.925, 14.189], [1.18, 2.906, 18.114], [-0.127, 3.62, 20.066], [7.331, 8.553, 13.344], [5.738, 3.667, 16.772], [4.862, 8.451, 13.954]]}, "run_times": ["melt and quench of 2 cells with the learned potential PET-MAD, 64 runs (164 atoms): 2,116 to 5,305 s each on 4 vCPUs (AMD EPYC, Intel Xeon).", "r²SCAN relaxation, 128 runs (164 atoms): 418 to 20,547 s each on 16 vCPUs (AMD EPYC, Intel Xeon).", "HSE06 single point, 4 runs (164 atoms): 503 to 865 s each on 16 vCPUs (AMD EPYC, Intel Xeon)."]}